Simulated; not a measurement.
{"formula": "Ba2TiSi2O8", "space_group": "P4bm", "property": "electric field gradients and quadrupole couplings", "method": {"name": "r²SCAN", "program": "dft", "known_error": "In our tests on 74 crystals, 83 quadrupole couplings of various elements lay typically 10% from the measured ones, and within 25% four times in five, though small ones can be far off."}, "notes": ["The gradients are for atoms at rest. Vzz is the tensor's principal value of largest size. A coupling is the size of eQVzz/h, for the isotope's tabulated quadrupole moment Q (Stone, IAEA, INDC(NDS)-0833, 2021). A site's number counts its element's sites in the structure's order.", "The remaining notes are on the crystal's structure and ground state.", "In a wide-gap oxide of Ti, V, Nb, Ta, Mo or W, the gap in r²SCAN is typically 0 to 15% below the measured edge of absorption, by our tests."], "caution": "Some of these results are doubtful; see the notes after them.", "structure": {"cell": {"a": 8.552, "c": 5.214}, "sites": [["Ba", "4c", 0.1731, 0.6731, 0], ["Ti", "2a", 0, 0, 0.4595], ["Si", "4c", 0.3719, 0.8719, 0.483], ["O", "2a", 0, 0, 0.7832], ["O", "2b", 0.5, 0, 0.3673], ["O", "4c", 0.3736, 0.8736, 0.7883], ["O", "8d", 0.0772, 0.2073, 0.3516]], "relaxed_in": "r²SCAN", "starting_structure": "a measured one from the Crystallography Open Database"}, "values": {"sites": {"Ba": {"Vzz_1e21_V_per_m2": -15.5, "asymmetry": 0.27, "isotope": "137Ba", "quadrupole_coupling_size_MHz": 88.7, "highest_NQR_line_MHz": 44.9}, "Ti": {"Vzz_1e21_V_per_m2": 1.35, "asymmetry": 0.0, "Vzz_axis": "along c (towards a neighbouring O)", "isotope": "49Ti", "quadrupole_coupling_size_MHz": 8.04, "highest_NQR_line_MHz": 1.72}, "Si": {"Vzz_1e21_V_per_m2": 2.99, "asymmetry": 0.99}, "O1": {"Vzz_1e21_V_per_m2": -1.33, "asymmetry": 0.0, "isotope": "17O", "quadrupole_coupling_size_MHz": 0.823, "highest_NQR_line_MHz": 0.247}, "O2": {"Vzz_1e21_V_per_m2": 6.9, "asymmetry": 0.22, "isotope": "17O", "quadrupole_coupling_size_MHz": 4.27, "highest_NQR_line_MHz": 1.27}, "O3": {"Vzz_1e21_V_per_m2": 4.02, "asymmetry": 0.08, "isotope": "17O", "quadrupole_coupling_size_MHz": 2.49, "highest_NQR_line_MHz": 0.745}, "O4": {"Vzz_1e21_V_per_m2": 4.87, "asymmetry": 0.35, "isotope": "17O", "quadrupole_coupling_size_MHz": 3.02, "highest_NQR_line_MHz": 0.884}}}, "ground_state": {"method": "r²SCAN", "program": "dft", "energy_above_hull_meV_per_atom": 0, "magnetic_order": "none"}, "notes_on_the_results": {"notes": ["Where the asymmetry is near 1, Vzz's sign and axis say little."]}, "run_times": {"this_property": ["r²SCAN single point with electric field gradients (26 atoms, 90 k-points): 18 s on 4 vCPUs (AMD EPYC)."]}}